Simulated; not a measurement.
{"formula": "Ga2TeSe2", "space_group": "I4_1md", "property": "point defect", "of": {"defect": "Te on Ga's site"}, "method": {"name": "HSE06 supercell at one k-point, with the atoms held where r²SCAN+rVV10 left them after a search in PBEsol, and corrected for its size", "program": "VASP 6.6.1, with our DFT code for the band gap and the permittivities, and pydefect 0.10.1 for the correction", "known_error": "This sort of defect wasn't checked systematically, but donors' levels deeper than 0.1 eV were 0.3 eV from measured ones on average, and anion vacancies' 0.5 eV; it binds localised holes less deeply than our study in r²SCAN, by up to 2 eV in the widest gaps."}, "notes": ["Charges from +3 to −3 were calculated, in a supercell of 50 atoms whose images lie 10.7 Å apart. There, at one mean-value k-point, away from Γ, VASP relaxed 28 defect structures with PBEsol, and then, with r²SCAN+rVV10, the best at each charge that the defect held. A relaxation stops, often at its first step in the second functional, once it is predicted to gain under 4 meV more in the first or 8 meV in the second, and that gain is counted. One that runs out of steps may have up to 50 meV left. The size correction (after Kumagai and Oba) uses a static permittivity of 7.8 to 9.5 by axis.", "Only the nearest neighbours are listed, so longer bonds may be left out.", "The remaining notes are on the crystal's structure and ground state.", "The gap in r²SCAN+rVV10 is typically 20 to 30% too narrow, by our tests.", "With spin–orbit coupling a gap in r²SCAN+rVV10 is usually too narrow, so it needn't be nearer the real one than the gap without."], "caution": "Some of these results are doubtful; see the notes after them.", "structure": {"cell": {"a": 7.279, "c": 10.672}, "sites": [["Ga", "8b", 0, 0.2252, 0], ["Te", "4a", 0, 0, 0.5994], ["Se", "8b", 0, 0.2497, 0.2256]], "relaxed_in": "r²SCAN+rVV10", "starting_structure": "a calculated one from the Materials Project"}, "values": {"host_band_gap_eV": 2.52, "stable_charges": [2, 1, 0, -1, -3], "transition_levels": [{"charges": "+2/+1", "above_valence_band_eV": 0.04, "below_conduction_band_eV": 2.48}, {"charges": "+1/0", "above_valence_band_eV": 0.78, "below_conduction_band_eV": 1.75}, {"charges": "0/-1", "above_valence_band_eV": 0.99, "below_conduction_band_eV": 1.53}, {"charges": "-1/-3", "above_valence_band_eV": 1.9, "below_conduction_band_eV": 0.62}]}, "ground_state": {"method": "r²SCAN+rVV10", "program": "our DFT code", "energy_above_hull_meV_per_atom": 0, "magnetic_order": "none"}, "notes_on_the_results": {"notes": ["From another starting structure this defect rearranged the whole cell, so a lower form exists, its energies are upper limits, and its levels may be wrong.", "VASP then ran HSE06 on eight of the defect's structures and on the perfect cell, with the atoms held. Those are the states that were stable in r²SCAN or might become so, and the hybrid hasn't tested any other charge. The valence-band top is the perfect cell's highest level, moved by r²SCAN's step from its k-point to the true top, and the gap of 2.5 eV is HSE06's by our DFT code. These values leave out spin–orbit coupling, which narrows the ground state's gap by 0.17 eV.", "As the Fermi level rises through the gap, the defect's charge goes from +2 to +1, then 0, then −1, then −3. (+2/+1) lies 0.04 eV above the valence-band top and 2.48 eV below the conduction-band bottom. (+1/0) lies 0.78 eV above the valence-band top and 1.75 eV below the conduction-band bottom. (0/−1) lies 0.99 eV above the valence-band top and 1.53 eV below the conduction-band bottom. (−1/−3) lies 1.90 eV above the valence-band top and 0.62 eV below the conduction-band bottom. It takes more than one electron at once (negative U), and there the charge −2 lies 0.12 eV higher.", "Counting from the valence-band top, the study from r²SCAN+rVV10's energies, in the same gap, has (+1/0) unsettled at 0.57 eV; (0/−1) at 1.14 eV; (−1/−3) at 1.79 eV. That study's energy at a charge of 0 isn't plain r²SCAN's, whose self-interaction tends to spread a carrier. The trapped hole's energy is taken from its orbital, as calculated in the same structure without that carrier.", "At a charge of +2, with one unpaired electron and 78% of the atoms' spin on one Se and one Te, it has 3 Se at 2.56 to 3.00 Å and 1 Te at 3.19 Å, where Ga had 3 Se at 2.41 to 2.46 Å and 1 Te at 2.57 Å, and 2 Te atoms have moved 0.8 to 0.9 Å off their sites, and two Te have formed a bond of 2.93 Å. At a charge of +1, it has 3 Se at 2.73 to 3.10 Å and 2 Te at 2.85 to 3.32 Å, where Ga had 3 Se at 2.41 to 2.46 Å and 1 Te at 2.57 Å, and lies 0.7 Å off the site, and 2 Te atoms have moved 0.8 to 0.9 Å off their sites. At a charge of 0, with one unpaired electron and 81% of the atoms' spin on one Te and one Se, it has 3 Se at 2.70 to 3.16 Å and 1 Te at 2.79 Å, where Ga had 3 Se at 2.41 to 2.46 Å and 1 Te at 2.57 Å, and lies 0.8 Å off the site, and one Te atom has moved 0.8 Å away from the defect's site. At a charge of −1, it has 2 Se at 2.69 to 3.08 Å, 1 Te at 2.76 Å and 1 Ga at 3.01 Å, where Ga had 3 Se at 2.41 to 2.46 Å and 1 Te at 2.57 Å (of which 1 Se is now 3.66 Å away), and lies 1.1 Å off the site, and one Te atom has moved 0.9 Å away from the defect's site. At a charge of −3, it has 1 Ga at 2.56 Å and 1 Te at 2.79 Å, where Ga had 3 Se at 2.41 to 2.46 Å and 1 Te at 2.57 Å (of which 3 Se are now 3.24 to 4.01 Å away), and lies 1.8 Å off the site, and one Te atom has moved 1.9 Å away from the defect's site.", "With self-interaction taken out, the study in r²SCAN traps a hole 1.14 eV from the valence-band top, at a charge of 0. Methods can differ by half an eV or more on such a carrier, even on one structure.", "At a charge of +3 at least one starting structure didn't settle, or rearranged the whole cell, and is left out. That near the valence-band top, and at so high a charge, (+2/+1) may not lie in the gap at all, given the error of the correction for the cell's size.", "The charge 0 is stable by only 0.10 eV, which is within this method's error, so it may not be stable at all. HSE06 often makes so wide a gap too narrow, by a few tenths of an eV or, in the widest, by over 2 eV, so levels may lie further from one edge or both than is given, and one just inside the true gap may be missed."]}, "run_times": {"this_property": ["Our DFT code, r²SCAN single point, 2 runs (10 atoms): 11 s (75 k-points) and 16 s (5×5×5 k-mesh) on 4 vCPUs (Intel Xeon 6975P-C).", "Our DFT code, r²SCAN single point with band energies, 3 runs (10 atoms, 75 k-points): from 13 s (bands at 4 k-points) to 23 s (bands at 43 k-points) on 4 vCPUs, summing to 56 s.", "Our DFT code, HSE06 single point with band energies (10 atoms, 75 k-points, bands at 1 k-point): 83 s on 16 vCPUs (AMD EPYC).", "Our DFT code, r²SCAN DFPT Γ-point phonons, permittivity and Born charges with their ground state (10 atoms, 75 k-points, further k-points of its own for the field's response): 49 s on 16 vCPUs (AMD EPYC).", "pydefect, finite-size charge corrections, 43 runs: 2 to 4 s each on 4 vCPUs, summing to 1.7 min.", "Its runs, timed or not, include those on the perfect crystal, and the semilocal search for the defect's structures."]}}